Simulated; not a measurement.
{"formula": "Ni7Zn3", "space_group": "C2/m", "property": "relaxed structure and formation energy", "method": {"name": "r²SCAN", "program": "dft", "known_error": "On magnetic metals in our tests, it missed measured formation enthalpies by 0.08 eV per atom and volumes by 2% on average. Its competing phases and elements may have used any of our builds. Put on one zero, their energies agreed within 0.13 meV per atom in nine of ten, but about one magnetic run in fifty ended in another state."}, "notes": ["A learned potential took the relaxation's first steps, and DFT finished it. No distortion of lower symmetry was looked for, except any that an order of spins or orbitals brings, so the crystal may be unstable against one.", "The hull is built from a list of measured and predicted phases of these elements, in the same method. Most of those were relaxed by a learned potential and then loosely by DFT, which in a few left the potential's cell as it was.", "In our tests the cohesive energies of 22 transition metals missed by 0.4 eV per atom on average, and a compound carries its elements' errors in proportion.", "The states at the Fermi level are averaged over about 0.1 eV.", "A label such as Ni1 counts that element's sites, in the structure's order.", "The formation energy is relative to ferromagnetic fcc Ni and hcp Zn.", "Our list of phases has no other structure of this formula, so none was compared.", "r²SCAN can give a metal moments that are too large, or that the real one lacks, and can choose the wrong order."], "values": {"formation_energy_eV_per_atom": -0.128, "energy_above_hull_meV_per_atom": 24, "cohesive_energy_eV_per_atom": 3.83, "band_gap_eV": 0.0, "states_at_fermi_level_per_eV_per_atom": 0.6, "unenhanced_sommerfeld_coefficient_mJ_per_K2_per_mol_of_atoms": 1.42, "density_g_per_cm3": 9.07, "volume_Å3_per_atom": 11.12, "magnetic_order": "ferromagnetic", "kind_of_order_is_decided_in_this_method": true, "net_moment_μB_per_formula_unit": 2.45, "dimensions_of_bonding": 3, "is_polar": false, "nearest_neighbours_Å": {"Ni–Zn": 2.44, "Ni–Ni": 2.46}, "neighbours": {"Ni1": "4 Zn (2 at 2.44 and 2 at 2.49 Å) and 8 Ni (4 at 2.49 and 4 at 2.54 Å) [cuboctahedron]", "Ni2": "5 Zn at 2.46 to 2.53 Å and 7 Ni at 2.47 to 2.56 Å [cuboctahedron]", "Ni3": "7 Ni at 2.46 to 2.56 Å and 5 Zn (2 at 2.48, 2 at 2.49 and 1 at 2.53 Å) [cuboctahedron]", "Ni4": "8 Ni at 2.46 to 2.51 Å and 4 Zn (2 at 2.52 and 2 at 2.53 Å) [cuboctahedron]", "Zn1": "12 Ni (4 at 2.48, 4 at 2.49 and 4 at 2.53 Å) [cuboctahedron]", "Zn2": "10 Ni at 2.44 to 2.53 Å and 2 Zn at 2.62 Å [cuboctahedron]"}, "lowest_mixture_of_other_formulas": [{"formula": "NiZn", "space_group": "P4/mmm", "share_of_atoms": 0.6, "formation_energy_eV_per_atom": -0.254, "structure_is_from": "the Materials Project"}, {"formula": "Ni", "share_of_atoms": 0.4}], "energy_above_that_mixture_meV_per_atom": 24}, "structure": {"cell": {"a": 12.762, "b": 3.598, "c": 4.989, "beta": 104.01}, "sites": [["Ni", "2a", 0, 0, 0], ["Ni", "4i", 0.201, 0, 0.6002], ["Ni", "4i", 0.4007, 0, 0.2002], ["Ni", "4i", 0.4006, 0, 0.6964], ["Zn", "2c", 0, 0, 0.5], ["Zn", "4i", 0.197, 0, 0.1048]], "relaxed_in": "r²SCAN", "before_relaxation": {"source": "a calculated one from the Alexandria database", "space_group": "C2/m", "cell": {"a": 12.942, "b": 3.636, "c": 5.056, "beta": 103.63}, "sites": [["Ni", "2a", 0, 0, 0], ["Ni", "4i", 0.201, 0, 0.6009], ["Ni", "4i", 0.4005, 0, 0.1995], ["Ni", "4i", 0.4003, 0, 0.6963], ["Zn", "2c", 0, 0, 0.5], ["Zn", "4i", 0.1968, 0, 0.1055]]}}, "notes_on_the_results": {"notes": ["The relaxed crystal is itself among the listed phases, one from Alexandria."]}, "run_times": {"relaxation_and_ground_state": ["The learned potential PET-OMat, first guess at the structure, which DFT may not use (10 atoms): 9 s on 4 vCPUs (AMD EPYC).", "r²SCAN single point, 2 runs (10 atoms): 16 s (100 k-points, spin-polarised) and 20 s (432 k-points, light settings) on 4 vCPUs (AMD EPYC).", "r²SCAN single point, 40 runs (spin-polarised): from 9 s (10 atoms, 432 k-points, light settings) to 80 s (20 atoms, 256 k-points, light settings) on 16 vCPUs (AMD EPYC), summing to 18 min.", "r²SCAN relaxation, 3 runs (spin-polarised): from 20 s (10 atoms, 360 k-points, 5 steps) to 60 s (20 atoms, 400 k-points, 4 steps) on 16 vCPUs (AMD EPYC), summing to 1.9 min.", "r²SCAN single point with band energies (10 atoms, 800 k-points, bands at 514 k-points, spin-polarised): 39 s on 16 vCPUs (AMD EPYC).", "Together these used 5.6 vCPU-hours."]}}